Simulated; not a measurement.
{"formula": "Au", "space_group": "R-3m", "property": "orbital make-up of the electronic states", "method": {"name": "r²SCAN, with Löwdin's projections of the states", "program": "our DFT code", "known_error": "In our tests on 61 crystals, our DFT code and VASP agreed within 0.05 eV on a centre and 1 point on a share nine times in ten, but another choice of orbitals often changes a share by 10 to 60% of itself, and typically moves a centre by 0.1 eV, or by 0.3 for an early metal's d and 0.7 for a metal's p."}, "notes": ["Our DFT code projects the states on free atoms' orbitals, made orthogonal by Löwdin's method, and our own script averages over energy, so counts and shares are approximate.", "A shell's centre is the mean energy of the middle 80% of its filled states, over all its element's atoms, and its marks are the means around their 10% and 90% points. Its count includes its share of the bonds, so a formally empty shell has one too.", "Energies are from the Fermi level, and states are counted down to −12 eV. A shell may have gaps between its marks, so its centre is a mean and needn't be a level. Weight in a distant band can pull a mark far out, and the centre too.", "Densities of states are of both spins, and are converged to about 5%, except beside narrow peaks and in dips. Those at the Fermi level are averaged over about 0.1 eV, so beside a steep edge they take in its tail.", "These states are calculated without spin–orbit coupling, which would split Au 5d."], "caution": "Some of these results are doubtful; see the notes after them.", "values": {"filled_shells": {"Au 5d": {"electrons_per_atom": 9.8, "centre_eV": -4.28, "lower_mark_eV": -6.4, "upper_mark_eV": -2.3}}, "states_at_the_fermi_level_per_eV_per_atom": 0.27, "mean_states_per_eV_per_atom_in_ranges_from_the_fermi_level": {"−1.5 to 0 eV": 0.27, "−0.3 to 0 eV": 0.27, "0 to 0.3 eV": 0.27, "0 to 1.5 eV": 0.27}, "shares_at_the_fermi_level_percent": {"Au 5d": 32, "the rest": 68}, "states_at_the_fermi_level_per_eV_per_atom_of_its_element": {"Au 5d": 0.085}}, "structure": {"cell": {"a": 2.898, "c": 7.237}, "sites": [["Au", "3a", 0, 0, 0]], "relaxed_in": "r²SCAN", "starting_structure": "a calculated one from the Open Quantum Materials Database"}, "ground_state": {"method": "r²SCAN", "program": "our DFT code", "energy_above_hull_meV_per_atom": 0, "magnetic_order": "none"}, "notes_on_the_results": {"notes": ["Within 1.5 eV of the Fermi level the density of states, per eV and atom and averaged over about 0.1 eV, is highest (0.27) at −0.20 eV. Within 1.5 eV of the Fermi level it is lowest (0.26) at −1.10 eV.", "The rest of the states lies in shells that aren't named, such as most elements' outer s, or in no orbital, as between the atoms. At the Fermi level it is so large that the named shells are a poor description. Most metals' empty p shells aren't projected on, so their neighbours' counts and shares take in part of that weight.", "The remaining notes are on the crystal's structure and ground state.", "The crystal's structure is within 0.1 Å of space group Fm-3m."]}, "run_times": {"this_property": ["Our DFT code, r²SCAN single point with density of states (1 atom, 15×15×15 k-mesh, 27×27×27 k-mesh for the density of states): 15 s on 4 vCPUs (Intel Xeon)."]}}